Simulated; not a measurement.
{"material": "amorphous LaAlO₃", "defect": "Zr in place of Al", "method": "These results are calculated by density functional theory, in the hybrid HSE06 unless a key names another functional. The film is modelled by 6 periodic cells, with no surface, which were chosen from 8 for a low energy and a wide gap. First the learned potential PET-MAD-S 1.6 quenched them from the melt at about 60 K/ps, with springs to keep hot anions from pairing. r²SCAN then aged each by keeping whichever of over 100 local disturbances lowered it, and r²SCAN+rVV10 relaxed it to zero stress. Plain r²SCAN then relaxed its atoms once more. Each site is a random Al atom of a cell. The film only relaxes about the defect, and isn't melted or annealed with it, so an impurity that was there during growth may be bonded otherwise. Our plane-wave PAW DFT code relaxed each charge at fixed volume and spin, first in r²SCAN (500 eV) from distorted starts and from the neighbouring charges' structures, and then in HSE06 (450 eV) from the best of those, at the k-point (¼, ¼, ¼), with Γ too for the band edges. Spin–orbit coupling and zero-point motion are left out. Charged cells have Kumagai and Oba's correction, and vertical levels that of Gake et al., both in our own code, with the film's dielectric constants from perturbation theory in r²SCAN, at Γ in one to three of its cells.", "known_error": "In our tests, mostly on vacancies, H and main-group guests in oxides and nitrides, a site's thermodynamic level in HSE06 moved by 0.05 eV in VASP at the same structures (root mean square), by 0.2 in a cell four times as large, and by 0.2 with 60% more starts, which moved a mean of six sites by 0.1. Most hardly moved, and a few by 1 eV or more. Those starts moved HSE06's vertical levels by 0.4 eV, and formation energies in both HSE06 and r²SCAN by 0.2, apart from two sites in Si₃N₄. Where we compared them, HSE06's gaps of such cells lay from about 1.5 eV under measured ones (SiO₂ and AlN) to about 1 over (Nb₂O₅), so whether a level near an edge is in a real film's gap isn't settled.", "check_against_measurements": "In HSE06, eleven vertical levels in amorphous oxides were 0.9 eV from measured absorption, photoemission and detrapping energies (root mean square), which misses our bar of 0.6, though an absorption also has the attraction that these leave out. The error in a change was 1.2 eV, against 2.1 for predicting none. HSE06's thermodynamic levels in two silicate glasses failed against redox potentials in melts: under 80% of pairs were in order, and changes were worse than predicting none. A melt compensates each charge and these cells don't, and the errors follow the defect's charge, by about 1 eV for each unit.", "definitions": "A level is the Fermi level at which two relaxed charges are equal in energy, whatever barrier lies between them. A vertical level keeps the atoms of its first charge, and has no attraction between electron and hole. Each method's edges are its own highest filled and lowest empty levels of the same cell with nothing added. They can be tail states, and they and the film's own traps can lie on the miscoordinated atoms that a fast quench leaves. U is the level at which a charge gains an electron less that at which it loses one. It is given only at sites where every carrier is on or beside the defect, and the spin on the Zr changes in both steps with no bond between anions made or broken, so its mean needn't be the difference of the mean levels. A carrier counts as spread if under about half of it lies in a sphere of 15 atoms' volume. So small a cell can't hold a shallow, hydrogen-like state. A state with no unpaired electron is spin-restricted. Each method has its own state of each charge, which is the lowest that it found, except that one with a spread carrier has to be 0.7 eV lower to count, and one with a carrier trapped elsewhere 0.5 eV. Charges that weren't tried can be lower, as the film itself can trap further carriers. A bond is any contact within 0.45 Å of the covalent radii's sum that no third atom bridges at over 80°. Formation energies have the Fermi level at the method's own valence edge, and exchange atoms with ω-Zr and fcc Al. They leave out what the glass itself gained, where undoing the defect shows a gain. If the Zr held all the change, its formal valence would be the charge plus 3.", "charges_tried": ["+1", "0", "−1"], "sites": 6, "levels": [{"charges": "+1/0", "above_valence_edge_in_hse06_ev": {"mean": 4.44, "standard_deviation": 0.3, "sites": 6}, "below_conduction_edge_in_hse06_ev": {"mean": 0.83, "standard_deviation": 0.33, "sites": 6}, "above_valence_edge_by_site_in_hse06_ev": [4.17, 4.71, 4.51, 4.05, 4.81, 4.4], "above_valence_edge_in_r2scan_ev": {"mean": 3.59, "standard_deviation": 0.28, "sites": 6}}, {"charges": "0/−1", "above_valence_edge_in_hse06_ev": {"mean": 4.98, "standard_deviation": 0.15, "sites": 6}, "below_conduction_edge_in_hse06_ev": {"mean": 0.29, "standard_deviation": 0.12, "sites": 6}, "above_valence_edge_by_site_in_hse06_ev": [4.95, 5.12, 5.09, 5.03, 4.97, 4.7], "above_valence_edge_in_r2scan_ev": {"mean": 4.2, "standard_deviation": 0.17, "sites": 6}}], "vertical_levels": [{"from_charge": "0", "to_charge": "+1", "above_valence_edge_in_hse06_ev": {"mean": 3.07, "standard_deviation": 0.36, "sites": 6}, "below_conduction_edge_in_hse06_ev": {"mean": 2.2, "standard_deviation": 0.39, "sites": 6}, "above_valence_edge_by_site_in_hse06_ev": [2.9, 3.33, 3.13, 2.57, 3.58, 2.92]}, {"from_charge": "0", "to_charge": "−1", "above_valence_edge_in_hse06_ev": {"mean": 5.85, "sites": 1}, "below_conduction_edge_in_hse06_ev": {"mean": -0.48, "sites": 1}, "above_valence_edge_by_site_in_hse06_ev": [null, null, null, 5.85, null, null], "notes_on_hse06": ["At 5 of the 6 sites there is no value, as a carrier lay away from the defect, the orbital nearest the gap wasn't the defect's, the changed state wasn't found on it, or a calculation failed. The mean leaves such sites out.", "At 1 of the 6 sites it lies within the conduction band."]}, {"from_charge": "−1", "to_charge": "0", "above_valence_edge_in_hse06_ev": {"mean": 4.03, "standard_deviation": 0.17, "sites": 6}, "below_conduction_edge_in_hse06_ev": {"mean": 1.24, "standard_deviation": 0.13, "sites": 6}, "above_valence_edge_by_site_in_hse06_ev": [4.08, 4.12, 4.23, 4.11, 3.89, 3.76]}], "u_by_charge_in_hse06_ev": {"0": {"mean": 0.54, "standard_deviation": 0.31, "sites": 6}}, "states_in_hse06": [{"charge": "+1", "sites_where_it_is_the_lowest_of_the_charges_tried_somewhere_in_the_gap": 6, "sites_by_unpaired_electrons": {"0": 6}, "bonds_of_the_added_Zr": {"O": {"mean_number": 4.8, "mean_length_angstrom": 2.03}}, "formation_energy_in_r2scan_ev": {"mean": -2.47, "standard_deviation": 0.52, "sites": 6}}, {"charge": "0", "sites_by_where_its_carriers_lie": {"on or beside the defect": 6}, "sites_where_it_is_the_lowest_of_the_charges_tried_somewhere_in_the_gap": 6, "sites_by_unpaired_electrons": {"1": 6}, "sites_by_element_with_most_spin": {"Zr": 6}, "spin_on_the_added_Zr_where_the_state_has_unpaired_electrons": {"mean": 0.45, "standard_deviation": 0.12, "sites": 6}, "bonds_of_the_added_Zr": {"O": {"mean_number": 4.8, "mean_length_angstrom": 2.09}}, "formation_energy_in_r2scan_ev": {"mean": 1.12, "standard_deviation": 0.56, "sites": 6}}, {"charge": "−1", "sites_by_where_its_carriers_lie": {"on or beside the defect": 6}, "sites_where_it_is_the_lowest_of_the_charges_tried_somewhere_in_the_gap": 6, "sites_by_unpaired_electrons": {"0": 6}, "bonds_of_the_added_Zr": {"O": {"mean_number": 4.8, "mean_length_angstrom": 2.13}}, "formation_energy_in_r2scan_ev": {"mean": 5.31, "standard_deviation": 0.49, "sites": 6}}], "film": {"cells": 6, "atoms_in_a_cell": {"Al": 21, "La": 21, "O": 63}, "atoms_of_all_its_cells_by_number_of_bonds_in_r2scan": {"Al": {"4": 109, "5": 17}, "La": {"5": 3, "6": 33, "7": 62, "8": 23, "9": 5}, "O": {"3": 127, "4": 239, "5": 12}}, "density_in_r2scan_rvv10_g_per_cm3": 4.96, "static_dielectric_constant_in_r2scan": 16.1, "electronic_dielectric_constant_in_r2scan": 3.51, "gap_in_hse06_ev": 5.27, "gap_in_r2scan_ev": 4.18, "cells_found_to_trap_one_hole_stably_with_nothing_added_in_hse06": "6 of 6", "level_of_that_hole_above_valence_edge_in_hse06_ev": {"mean": 0.91, "standard_deviation": 0.12, "sites": 6}, "cells_found_to_trap_one_electron_stably_with_nothing_added_in_hse06": "6 of 6", "level_of_that_electron_above_valence_edge_in_hse06_ev": {"mean": 4.81, "standard_deviation": 0.15, "sites": 6}}, "run_times": ["a batch of r²SCAN relaxations in our DFT code, 80 runs (105 atoms): 17 to 942 s each on 16 vCPUs (AMD EPYC, Intel Xeon).", "a batch of r²SCAN single points in our DFT code, 6 runs (105 atoms): 11 to 14 s each on 16 vCPUs (AMD EPYC).", "a batch of HSE06 relaxations in our DFT code, 32 runs (105 atoms): 94 to 1,189 s each on 16 vCPUs (AMD EPYC, Intel Xeon).", "a batch of HSE06 single points in our DFT code, 12 runs (105 atoms): 31 to 730 s each on 16 vCPUs (AMD EPYC)."]}